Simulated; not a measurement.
{"formula": "NaCuGaF6", "space_group": "C2/c", "property": "magnetic ordering temperature, exchange couplings and magnons", "method": {"name": "r²SCAN+U (U = 3 eV on Cu) fit to collinear orders' energies, with a classical Monte Carlo", "program": "The DFT code and UppASD 6.0.2", "known_error": "Our tests had too few crystals with such spins to give its error."}, "notes": ["These values belong to the calculated collinear order, which may well not be the real one, and another order would have others.", "The couplings are from the energies of collinear orders, with the relaxed crystal held. 15 runs were made, in cells of up to 36 atoms. The k-meshes have 24 to 48 points.", "The Curie–Weiss temperature is much rougher than an ordering temperature, and can have the wrong sign where couplings compete.", "With the same couplings, quantum spins S would have mean-field and Curie–Weiss temperatures (S + 1)/S times as large as these classical ones.", "With a U the couplings and magnons may still be too strong. Classical spins order too low, which can hide that in the temperature.", "The remaining notes are on the crystal's structure and ground state.", "In our tests on five chlorides and bromides, the gap in r²SCAN with a U was up to 1.5 eV too narrow. We have tested no fluoride, whose gap may be several eV too narrow.", "r²SCAN+U can choose the wrong magnetic order, or give one to a crystal that really has none.", "With a U, an order of the d orbitals can distort a crystal far more than it really does."], "caution": "The crystal's structure or ground state is in some doubt; see the notes after the results.", "values": {"curie_temperature_K": null}, "structure": {"cell": {"a": 5.086, "b": 9.133, "c": 9.652, "beta": 91.06}, "sites": [["Na", "4a", 0, 0, 0], ["Cu", "4e", 0, 0.3322, 0.25], ["Ga", "4e", 0, 0.6634, 0.25], ["F", "8f", 0.1435, 0.4864, 0.6415], ["F", "8f", 0.1781, 0.1841, 0.6469], ["F", "8f", 0.1984, 0.1766, 0.1357]], "relaxed_in": "r²SCAN+U (U = 3 eV on Cu)", "starting_structure": "a calculated one from the Alexandria database"}, "ground_state": {"method": "r²SCAN+U", "program": "dft", "energy_above_hull_meV_per_atom": 10, "magnetic_order": "ferromagnetic", "kind_of_order_is_decided_in_this_method": false}, "notes_on_the_results": {"notes": ["Without a U, this fit gave KCuF₃ five times its measured temperature, so with spins on Cu none of the figures below is given as a value.", "They are fitted to E = −Σ J e·e over pairs of unit vectors, so a positive J favours parallel spins. There are 6 couplings, out to 7.6 Å, which take in those of longer bonds. The fit misses the energies by 0.00 meV per spin, where those energies span 0.09 meV per spin. The spins are Cu 1.0 μB, by the orders' net moments.", "The chief couplings in meV, each with the first atom's number of such neighbours: Cu–Cu −0.03 (2 at 5.09 Å), +0.01 (4 at 5.23 Å), 0.00 (2 at 5.62 Å), 0.00 (2 at 5.70 Å), 0.00 (2 at 5.72 Å), 0.00 (2 at 7.59 Å).", "All of one atom's couplings add up to: Cu 0.00 meV.", "Cooled in UppASD, the model ends in a spiral with a period of about 11 Å, 0.03 meV per spin below this order. That gain is 93.4% of the cooled state's energy. In that state the Cu–Cu pairs at 5.09 Å that are parallel in this order have a mean cosine of −0.87, and the Cu–Cu pairs at 5.23 Å that are parallel in this order have a mean cosine of +0.26.", "In a classical Monte Carlo (UppASD) the cooled state orders at 0.10 K, against 0.25 K in mean field. That state isn't the collinear order that was calculated. The Curie–Weiss temperature is +0.02 K for these classical spins.", "The remaining notes are on the crystal's structure and ground state.", "The crystal's relaxation began in space group P-31c with 18 atoms in the primitive cell, and didn't keep that symmetry.", "The magnetic order is undecided, since the lowest states are too close to rank with confidence."]}, "run_times": {"this_property": ["r²SCAN+U single point, 2 runs (18 atoms, 48 k-points, spin-polarised): 31 to 46 s each on 4 vCPUs (Intel Xeon).", "r²SCAN+U single point, 13 runs (36 atoms, 24 k-points, spin-polarised): 8 to 50 s each on 16 vCPUs, summing to 4.8 min.", "UppASD, classical Heisenberg Monte Carlo temperature scan with the model's ground state (2 spins and 14 couplings per cell, supercells of some thousands of spins): 53 s on 16 vCPUs (AMD EPYC).", "Together these used 96 vCPU-minutes."]}}